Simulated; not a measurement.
{"formula": "Ti2Rh5Pt", "space_group": "Pbam", "property": "optical response and colour of a metal", "method": {"name": "r²SCAN", "program": "dft", "known_error": "In our tests on 21 metals, its reflectance near 633 nm missed the measured one by 4 percentage points in the median, but by 19 to 28 in copper, TiN and AuAl₂, and in an earlier test by 38 in VN."}, "notes": ["The spectrum is that of independent particles, without local fields or spin–orbit coupling. The free electrons' damping isn't calculated, but taken as 0.1 eV. The transitions between bands are smeared by 0.1 eV, and their lifetimes, which would smooth peaks and dips, are left out.", "A reflectance is a flat surface's at normal incidence, and the colour is that of its mirror reflection in daylight. They and ε are means over polarisations. The film is free-standing and has that mean ε, and the sunlight is AM1.5G. The sphere is far smaller than the wavelength, and a value for a range is a mean over photon energy.", "The lowest plasmon is taken as the first energy at which ε₁ rises through zero with an ε₂ under 2, or under 5 if that zero is sharp. The strongest peak of energy loss can lie far higher. Over 8 eV ε₁ often grazes zero, so the plasmon can be many eV wide, and another zero could have counted. Its energy hasn't been tested against measurement."], "structure": {"cell": {"a": 5.417, "b": 10.837, "c": 3.842}, "sites": [["Ti", "4g", 0.2434, 0.1278, 0], ["Rh", "2b", 0, 0, 0.5], ["Rh", "4g", 0.2503, 0.3739, 0], ["Rh", "4h", 0.0016, 0.7509, 0.5], ["Pt", "2d", 0, 0.5, 0.5]], "relaxed_in": "r²SCAN", "starting_structure": "a guess, made by putting other elements into another crystal's structure, and relaxing or resizing it with learned potentials"}, "values": {"unscreened_plasma_energy_of_free_electrons_eV": 5.37, "least_unscreened_plasma_energy_over_polarisations_eV": 5.14, "polarisation_of_plasmon_and_onset": "none, as they are those of the mean ε", "lowest_plasmon_eV": 9.69, "interband_onset_eV": null, "reflectance_percent": {"450 nm": 72, "550 nm": 64, "633 nm": 66, "650 nm": 67}, "permittivity_at_633_nm": {"ε1": 0.03, "ε2": 47}, "interband_ε2": {"0.5 eV": 30, "0.75 eV": 30, "1 eV": 45, "1.25 eV": 40, "1.5 eV": 41, "2 eV": 44, "3 eV": 29, "5 eV": 6.3}, "colour_CIELAB": {"L*": 84, "a*": 4, "b*": -5, "C*": 6}, "sunlight_absorbed_by_an_opaque_piece_percent": 34, "daylight_through_a_10_nm_film_percent": 9, "width_of_hyperbolic_range_eV": 0.0, "absorption_of_a_small_sphere_in_water_um2_per_um3": {"400 to 700 nm": 6.2, "700 to 1350 nm": 2.8}, "mean_interband_ε2_from_800_to_2500_nm": 37}, "ground_state": {"method": "r²SCAN", "program": "dft", "energy_above_hull_meV_per_atom": 0, "magnetic_order": "none"}, "notes_on_the_results": {"notes": ["The free electrons' plasma energy is 5.37 eV (5.6 along a, 5.1 along b and 5.4 along c). The mean ε₁ first rises through zero at 0.76 eV, but with an ε₂ of 38 that is too damped to count as a plasmon. The lowest zero that is sharp, or has little loss, is the plasmon at 9.69 eV.", "Up to 8 eV, the mean ε₂ of the transitions between bands has a local peak of 53 at 1.8 eV. It is already over 1 at 0.3 eV, the lowest energy that is looked at, so no onset is given. A clear window, in which it stays under 1 just above the plasmon, is looked for only where the plasmon lies under 5 eV.", "At 633 nm, by axis, ε is 1.7 + 47i along a, 1.0 + 48i along b and −2.6 + 45i along c.", "The absorption of a small sphere of it in water has no strong, clear peak between 0.5 and 5 eV, but rises to 60 μm² per μm³ by 5 eV. The sphere's plasmon needs ε₁ near −3.5 and a small ε₂.", "From 1.86 eV to 2.32 eV, ε₁ is negative for one polarisation and positive for another. But to count as hyperbolic it has to be larger in size than ε₂ in both, and no such range is 0.05 eV wide. Within that stretch it comes nearest at 1.93 eV, where ε is 2.7 + 49i along a, 2.4 + 50i along b and −2.5 + 46i along c."]}, "run_times": {"this_property": ["r²SCAN single point with independent-particle optics (16 atoms, 252 k-points, 126-point k-mesh for the optics, 282 bands, k·p interpolation between the k-points): 8.6 min on 4 vCPUs (Intel Xeon)."]}}